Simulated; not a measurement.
{"material": "amorphous SiO₂/largely crystalline HfO₂ with an oxide layer of 50% Ra and 50% Zr, at 10.9×10¹⁴ cations/cm²", "family": "thinner and thicker dipole layers between amorphous silica and largely crystalline hafnia", "design": {"dopant": "Ra", "codopant": "Zr", "share": 50, "cations": 12}, "added_cations_1e14_per_cm2": {"Ra": 5.44, "Zr": 5.44}, "method": "Learned potentials made this structure. NEP89 quenched the two films, and PET-MAD relaxed them, and then, with every mass set to 25 u, melted the middle of the stack at 5000 K, held it at 3200 K for 4.5 ps, cooled it to 1400 K in 9 ps and then to 100 K, and relaxed it. r²SCAN at 500 eV (PAW, Γ point, dipole correction) then relaxed it for up to 12 steps, towards 0.12 eV/Å. Atoms tagged 0 stayed where the potentials put them, and those tagged 2 moved as one body. The undoped stacks' and crystalline oxides' values were calculated beforehand in the DFT code, with the same PAW files. A threshold shift is the vacuum step of a blank, which is the same stack with a layer of HfO₂, less this stack's. The blank's layer has as many cations as this one. What HSE06 adds to the blank is taken from a blank with eight. No cell was tested for whether bonds still join the silica to the hafnia.", "check_against_measurements": "At this dose the method failed its check. With La, Al and Y, mean shifts from the blank were 0.37 V off, where predicting no shift gives 0.29, though the three came out in the measured order. From the stack with no layer, which wasn't the check's zero, they were 0.20 V off. The measured values were interpolated or scaled from other doses, and the other elements and quantities are unchecked at this one. No measured shift was compared for Ra. No measured shift was compared for Zr.", "limits": "There is no silicon channel, gate metal or fixed charge, and the layer was put at the interface by hand. The potentials have no explicit long-range electrostatics. PET-MAD's energies favour large dipoles more than r²SCAN's do, so it probably exaggerates differences between layers. The slab's free faces can set its gap. The melt's height is fixed by an assumed volume for each oxide, which the added thickness mostly repeats.", "note": "This is one small glass. Its step scatters from glass to glass by 0.6 to 1.2 V, depending on the layer, so only the mean of many is a prediction. A state's shares are as the DFT code divides it among the atoms, and another division would give other shares.", "zero_of_the_shifts": "The blank only adds HfO₂ to HfO₂, which should shift nothing, yet its vacuum step lies 0.41 ± 0.05 V from that of the stack with no layer, for an unknown cause. So the zero of these shifts is unsure by about that much, and those from the blank were mostly more negative than the measured ones.", "threshold_shift_of_all_cells_V": {"mean": -0.946, "standard_error": 0.072, "cells": 127, "mean_from_the_stack_with_no_layer": -0.534}, "r2SCAN": {"vacuum_step_hafnia_less_silica_eV": -1.94, "slab_gap_eV": 2.727, "highest_filled_state_shares": {"O": 0.95, "Si": 0.04, "Hf": 0.0, "Zr": 0.0, "Ra": 0.01}, "lowest_empty_state_shares": {"O": 0.45, "Si": 0.0, "Hf": 0.55, "Zr": 0.0, "Ra": 0.0}, "threshold_shift_V": 0.415, "largest_force_left_eV_per_angstrom": 0.099, "dopants": {"Ra": {"effective_coordination_number": 6.48, "oxygen_bond_angstrom": 2.851, "share_of_its_oxygens_on_Si": 0.26, "share_of_its_oxygens_on_Hf": 0.63}, "Zr": {"effective_coordination_number": 5.28, "oxygen_bond_angstrom": 2.072, "share_of_its_oxygens_on_Si": 0.26, "share_of_its_oxygens_on_Hf": 0.52}}, "Si_O_Si_bridges": 44, "oxygens_on_one_Si": 8, "O_O_bonds": 0}, "structure_from_the_learned_potentials": {"cell_angstrom": [10.5, 10.5, 31.0], "elements": "O O Si Si O O O O O Si O O O Si Si Si O O Si O Si O O Si O Si O Si O O O O O O O Si Si O Si O Si Si Si O O O Si Si O Si O O O O Si O O Si O O O O O O Si O O O O O Si O Hf O O O O Hf Hf Hf O O O O O Hf O Hf O Hf O O O O Hf Hf O O Hf O O O Hf Hf Hf O O O O Hf O O Hf O O Hf Hf O O O O O O O O Hf O Hf O O O O Hf O O O Hf Hf O Hf O O Hf O O O O O Zr O Zr O Zr O O O Ra O O O O Ra O O Ra Zr Ra O O Zr Zr Ra Ra O", "tags": "010111000101001111101011001110110110000000100001010000011011101101010011221212221111212121112222121211121222112221121122122111121112122122211212111111111111111111111111111111", "positions_angstrom": [[4.548, 9.423, 6.148], [9.811, 3.371, 9.282], [1.286, 8.733, 8.757], [0.256, 2.068, 9.702], [5.767, 3.636, 14.971], [3.878, 0.038, 9.666], [8.358, 1.677, 8.319], [8.595, 7.397, 7.612], [8.01, 4.345, 7.424], [4.545, 6.553, 10.155], [7.079, 8.586, 5.659], [3.144, 9.735, 14.615], [4.397, 6.359, 8.535], [4.321, 5.8, 7.039], [9.104, 8.168, 13.038], [3.242, 9.406, 10.6], [8.95, 8.948, 9.762], [9.461, 4.344, 11.991], [9.901, 5.706, 11.251], [0.946, 1.65, 8.301], [9.355, 7.53, 9.051], [2.76, 8.645, 8.07], [5.954, 1.551, 9.551], [2.525, 2.578, 11.827], [8.089, 6.135, 5.432], [7.242, 4.876, 6.079], [3.504, 9.798, 12.124], [4.32, 1.559, 9.565], [9.706, 9.416, 12.189], [6.336, 0.711, 5.177], [3.962, 8.014, 10.392], [3.606, 5.33, 10.651], [6.229, 2.314, 7.216], [7.512, 8.001, 12.768], [2.455, 4.041, 12.538], [0.662, 1.818, 6.69], [0.393, 9.435, 6.083], [3.767, 2.085, 8.15], [6.037, 2.273, 5.618], [2.039, 2.406, 6.114], [8.977, 3.139, 7.888], [6.831, 1.205, 8.216], [3.472, 0.258, 13.406], [0.237, 0.528, 5.784], [6.647, 10.227, 7.596], [4.456, 2.57, 5.478], [3.451, 2.866, 6.733], [9.009, 10.178, 10.902], [1.895, 8.942, 5.641], [2.377, 5.456, 11.68], [9.952, 2.892, 6.605], [6.951, 3.549, 5.107], [3.434, 4.455, 7.015], [9.718, 8.455, 5.489], [8.378, 7.651, 6.024], [3.912, 2.342, 10.954], [1.372, 2.584, 10.726], [3.227, 8.516, 6.496], [10.092, 0.803, 10.404], [0.971, 5.542, 10.901], [2.328, 1.42, 12.971], [3.613, 6.975, 6.168], [6.859, 5.56, 13.44], [5.868, 6.515, 11.141], [6.135, 9.835, 6.098], [8.985, 6.274, 10.042], [0.512, 7.299, 8.934], [7.728, 0.458, 11.363], [0.296, 9.447, 7.696], [5.799, 5.492, 6.473], [6.289, 6.896, 12.746], [1.652, 9.338, 10.215], [1.322, 10.496, 24.364], [5.157, 8.751, 23.884], [0.571, 5.818, 17.224], [10.454, 0.0, 25.836], [9.874, 8.599, 17.386], [9.159, 1.746, 25.464], [1.321, 6.997, 24.362], [9.159, 8.745, 25.466], [2.989, 4.953, 18.015], [3.692, 5.898, 15.604], [1.245, 0.35, 16.902], [5.144, 5.728, 19.467], [5.202, 7.0, 25.842], [7.648, 1.622, 21.718], [8.014, 10.496, 25.892], [4.643, 6.092, 17.498], [2.434, 1.746, 24.08], [8.374, 5.102, 22.018], [9.187, 0.305, 21.705], [3.56, 0.597, 21.13], [10.454, 6.999, 25.837], [8.014, 3.497, 25.891], [3.906, 8.745, 25.467], [6.57, 6.997, 24.368], [5.069, 7.529, 13.623], [10.406, 5.252, 23.879], [0.08, 7.33, 15.932], [7.682, 1.747, 24.08], [0.604, 1.369, 19.723], [7.126, 2.062, 19.896], [7.509, 2.244, 17.812], [1.321, 3.497, 24.363], [6.004, 8.567, 21.399], [8.013, 6.996, 25.893], [5.202, 10.498, 25.841], [7.683, 5.248, 24.079], [1.215, 6.041, 14.638], [3.65, 2.106, 22.254], [7.684, 8.746, 24.08], [5.202, 3.498, 25.843], [3.906, 5.246, 25.469], [1.374, 7.745, 21.986], [4.048, 8.271, 21.013], [3.907, 1.745, 25.469], [0.061, 10.281, 18.407], [7.709, 4.855, 20.232], [10.407, 8.751, 23.88], [5.156, 5.251, 23.885], [6.772, 6.904, 22.253], [10.454, 3.498, 25.835], [2.761, 3.497, 25.891], [9.269, 3.163, 21.781], [4.223, 3.418, 20.94], [5.923, 3.971, 19.992], [6.486, 0.007, 22.215], [6.571, 10.496, 24.369], [2.375, 9.657, 18.912], [6.708, 3.474, 22.244], [1.795, 3.042, 22.138], [2.762, 10.496, 25.891], [2.408, 9.382, 20.887], [10.406, 1.751, 23.878], [2.435, 8.747, 24.076], [1.252, 0.003, 22.266], [9.158, 5.246, 25.465], [6.57, 3.497, 24.368], [5.155, 1.752, 23.885], [0.229, 1.72, 21.597], [0.685, 3.513, 15.096], [2.761, 6.996, 25.89], [10.027, 8.604, 21.812], [2.434, 5.247, 24.078], [4.312, 0.473, 16.968], [4.312, 8.033, 17.404], [6.939, 8.647, 19.752], [9.072, 5.975, 15.27], [4.864, 2.041, 15.602], [8.554, 3.434, 14.36], [7.286, 4.808, 15.398], [9.393, 6.735, 21.485], [2.944, 9.551, 16.944], [2.576, 6.768, 12.563], [8.199, 3.905, 17.133], [9.833, 6.755, 12.548], [8.797, 6.342, 18.565], [6.515, 6.189, 16.767], [5.621, 3.209, 18.18], [3.15, 2.952, 16.096], [8.935, 0.786, 17.869], [2.973, 2.184, 18.564], [6.73, 1.308, 16.281], [0.257, 9.044, 20.078], [6.773, 9.197, 16.969], [3.166, 7.388, 14.325], [2.697, 5.769, 20.66], [4.769, 1.141, 13.778], [9.547, 8.524, 14.548], [2.015, 4.744, 16.144], [10.057, 4.736, 14.007], [10.214, 1.079, 14.821], [7.032, 2.873, 12.093], [1.916, 8.116, 15.906]]}, "structure_after_r2SCAN": {"cell_angstrom": [10.5, 10.5, 31.0], "elements": "O O Si Si O O O O O Si O O O Si Si Si O O Si O Si O O Si O Si O Si O O O O O O O Si Si O Si O Si Si Si O O O Si Si O Si O O O O Si O O Si O O O O O O Si O O O O O Si O Hf O O O O Hf Hf Hf O O O O O Hf O Hf O Hf O O O O Hf Hf O O Hf O O O Hf Hf Hf O O O O Hf O O Hf O O Hf Hf O O O O O O O O Hf O Hf O O O O Hf O O O Hf Hf O Hf O O Hf O O O O O Zr O Zr O Zr O O O Ra O O O O Ra O O Ra Zr Ra O O Zr Zr Ra Ra O", "tags": "010111000101001111101011001110110110000000100001010000011011101101010011221212221111212121112222121211121222112221121122122111121112122122211212111111111111111111111111111111", "positions_angstrom": [[4.548, 9.423, 6.148], [9.816, 3.336, 9.274], [1.286, 8.733, 8.757], [0.18, 1.982, 9.697], [5.486, 3.382, 15.001], [3.939, -0.062, 9.604], [8.358, 1.677, 8.319], [8.595, 7.397, 7.612], [8.01, 4.345, 7.424], [4.406, 6.45, 10.16], [7.079, 8.586, 5.659], [2.83, 9.481, 14.544], [4.397, 6.359, 8.535], [4.321, 5.8, 7.039], [8.891, 8.004, 12.994], [3.247, 9.361, 10.579], [8.913, 8.848, 9.758], [9.185, 4.198, 11.919], [9.717, 5.538, 11.209], [0.946, 1.65, 8.301], [9.35, 7.46, 9.048], [2.76, 8.645, 8.07], [5.933, 1.57, 9.534], [2.452, 2.41, 11.838], [8.089, 6.135, 5.432], [7.242, 4.876, 6.079], [3.563, 9.76, 12.084], [4.306, 1.485, 9.543], [9.488, 9.317, 12.213], [6.336, 0.711, 5.177], [3.841, 7.911, 10.412], [3.386, 5.241, 10.514], [6.229, 2.314, 7.216], [7.295, 7.809, 12.748], [2.438, 3.894, 12.501], [0.662, 1.818, 6.69], [0.393, 9.435, 6.083], [3.767, 2.085, 8.15], [6.037, 2.273, 5.618], [2.039, 2.406, 6.114], [8.977, 3.139, 7.888], [6.831, 1.205, 8.216], [3.332, 0.063, 13.446], [0.237, 0.528, 5.784], [6.647, 10.227, 7.596], [4.456, 2.57, 5.478], [3.451, 2.866, 6.733], [8.894, 10.083, 10.865], [1.895, 8.942, 5.641], [2.22, 5.285, 11.626], [9.952, 2.892, 6.605], [6.951, 3.549, 5.107], [3.434, 4.455, 7.015], [9.718, 8.455, 5.489], [8.378, 7.651, 6.024], [3.837, 2.193, 10.955], [1.27, 2.43, 10.775], [3.227, 8.516, 6.496], [9.993, 0.696, 10.352], [0.788, 5.313, 10.909], [2.228, 1.25, 12.974], [3.613, 6.975, 6.168], [6.618, 5.339, 13.47], [5.679, 6.322, 11.179], [6.135, 9.835, 6.098], [8.932, 6.161, 9.938], [0.512, 7.299, 8.934], [7.578, 0.336, 11.241], [0.296, 9.447, 7.696], [5.799, 5.492, 6.473], [6.081, 6.685, 12.78], [1.648, 9.371, 10.202], [0.829, 9.871, 24.339], [4.664, 8.126, 23.86], [0.265, 5.464, 17.112], [9.96, -0.625, 25.812], [9.471, 8.16, 17.354], [8.666, 1.121, 25.439], [0.828, 6.371, 24.338], [8.666, 8.12, 25.442], [2.662, 4.619, 17.954], [3.419, 5.59, 15.57], [0.903, -0.055, 16.89], [4.774, 5.25, 19.451], [4.709, 6.374, 25.818], [7.149, 1.03, 21.648], [7.521, 9.871, 25.868], [4.319, 5.766, 17.47], [1.941, 1.121, 24.056], [7.878, 4.522, 21.972], [8.702, -0.268, 21.65], [3.049, 0.074, 21.162], [9.961, 6.374, 25.813], [7.52, 2.872, 25.866], [3.413, 8.12, 25.443], [6.077, 6.372, 24.344], [4.839, 7.3, 13.646], [9.913, 4.627, 23.855], [-0.208, 7.004, 15.873], [7.189, 1.122, 24.056], [0.211, 0.851, 19.746], [6.668, 1.506, 19.84], [7.268, 1.851, 17.799], [0.828, 2.872, 24.338], [5.549, 7.951, 21.369], [7.52, 6.37, 25.869], [4.709, 9.873, 25.817], [7.19, 4.622, 24.055], [0.947, 5.759, 14.541], [3.195, 1.604, 22.218], [7.191, 8.121, 24.056], [4.709, 2.873, 25.818], [3.413, 4.621, 25.444], [0.921, 7.13, 21.954], [3.59, 7.731, 20.938], [3.414, 1.12, 25.445], [-0.282, 9.783, 18.348], [7.296, 4.245, 20.177], [9.914, 8.126, 23.856], [4.663, 4.626, 23.861], [6.28, 6.265, 22.247], [9.96, 2.873, 25.811], [2.268, 2.872, 25.866], [8.786, 2.557, 21.775], [3.791, 2.858, 20.862], [5.477, 3.463, 19.882], [5.998, -0.605, 22.197], [6.078, 9.87, 24.345], [1.974, 9.205, 18.868], [6.223, 2.87, 22.237], [1.317, 2.469, 22.149], [2.269, 9.871, 25.867], [1.96, 8.851, 20.813], [9.913, 1.126, 23.854], [1.942, 8.122, 24.052], [0.738, -0.64, 22.255], [8.665, 4.621, 25.44], [6.077, 2.872, 24.344], [4.662, 1.127, 23.86], [-0.26, 1.119, 21.586], [0.443, 3.216, 14.93], [2.268, 6.371, 25.866], [9.623, 8.009, 21.752], [1.941, 4.622, 24.054], [4.005, 0.144, 17.011], [4.009, 7.702, 17.374], [6.605, 8.066, 19.826], [8.789, 5.698, 15.219], [4.639, 1.806, 15.79], [8.291, 3.168, 14.328], [7.04, 4.504, 15.41], [8.908, 6.156, 21.487], [2.653, 9.224, 16.913], [2.399, 6.602, 12.505], [7.924, 3.536, 17.141], [9.633, 6.629, 12.459], [8.441, 5.903, 18.561], [6.212, 5.83, 16.811], [5.284, 2.751, 18.046], [2.84, 2.62, 16.098], [8.612, 0.346, 17.93], [2.456, 1.79, 18.551], [6.52, 0.956, 16.271], [-0.149, 8.494, 20.03], [6.525, 8.855, 17.007], [2.921, 7.111, 14.314], [2.305, 5.208, 20.609], [4.608, 0.889, 13.956], [9.321, 8.302, 14.517], [1.732, 4.415, 16.05], [9.765, 4.456, 13.931], [10.069, 0.721, 14.662], [6.622, 2.601, 12.26], [1.639, 7.799, 15.865]]}, "run_times": ["melt and quench of 2 cells with the learned potential PET-MAD, 64 runs (174 atoms): 2,303 to 6,166 s each on 4 vCPUs (AMD EPYC, Intel Xeon).", "r²SCAN relaxation, 127 runs (174 atoms): 258 to 2,136 s each on 16 vCPUs (AMD EPYC, Intel Xeon).", "HSE06 single point, 4 runs (174 atoms): 678 to 1,135 s each on 16 vCPUs (AMD EPYC)."]}